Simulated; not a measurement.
{"step": "CH2NH* → CH2N* + H*", "face": "Ru(10-11)", "about": "Part of a network of reactions for the thermal atomic layer deposition of Ru on itself. The slab was cut from the crystal at rev-vdW-DF2's lattice (a = 2.711, c = 4.276 Å), and is 6.5 Å thick, with its lowest 50% of atoms held. In rev-vdW-DF2 its surface energy is 10% above that of the lowest face that was tried, (0001). In rev-vdW-DF2's tests of this slab with Cl, CO and an adatom, a finer k-mesh than the energies' moved an energy of adsorption by up to 0.02 eV (1.0%), a wider cell (where the site was the same) by 0.008 eV (0.4%), and more held layers by 0.09 eV (4.8%), where the percentages are of those energies' mean size.", "method": "Plane-wave PAW DFT in our DFT code. rev-vdW-DF2 made the structures and vibrations, from starts that learned potentials proposed, and r²SCAN+rVV10, optB88-vdW and RPBE are single points on those structures. optB88-vdW is close kin to rev-vdW-DF2, so their agreement shows little, and RPBE has no dispersion, so it binds large fragments too weakly. A star marks what is adsorbed. Each fragment is alone in its cell on a clean face, where a film that grows is crowded and rough. Energies are electronic, with no zero-point energy unless they say so. The slab is Ru56, with its lowest 28 atoms held, in a cell of 0.93 nm² by 22.5 Å, with a dipole correction. Its k-mesh is 2×2 shifted for structures and 3×3 for energies, which are extrapolated from a Gaussian smearing of 0.2 eV. Each energy had a search for lower electronic states. rev-vdW-DF2's also tested for a magnet, and the other methods have spin only where it found one. Wavenumbers are with the slab held still, so by the reduced mass the stretch of a bond to one of its atoms is too low, by up to about half where that atom is much the lighter. Reactants and products are each at their lowest found, and apart, from runs that aren't among those timed here. Free molecules and solids were relaxed in rev-vdW-DF2 too, in cells and meshes of their own, and each method has one cutoff for them and the slab. Atoms count as bonded within 1.22 times the sum of their covalent radii plus 0.1 Å, and hollows of different stacking aren't told apart.", "search": "The learned potential PET-MAD began 18 scans and 40 guesses with the bonds half made, and refined the lowest, which it also tried at 24 other places. Another learned potential climbed from 32 copies of the lowest tops. DFT tried 4 of the lowest paths, and a lower one may exist. Moves between sites and conformers are taken to be faster than the step. One calculator jumped between all these structures, which is the likely cause of any warning on its trajectory's energy.", "known_errors": ["Against 15 barriers of small molecules on Ru, Rh, Ir and NiAl, derived from measurements (three are those of functionals that match molecular beams, one of them RPBE), the mean absolute error was 0.41 eV (46% of the mean size) in rev-vdW-DF2, 0.50 (55%) in r²SCAN+rVV10, 0.35 (39%) in optB88-vdW and 0.16 (18%) in RPBE. On average rev-vdW-DF2 put the 7 from the gas 0.56 eV (77%) too low, the 5 splittings on the surface 0.29 eV (31%) too low and the 3 recombinations 0.28 eV (22%) too high. In rev-vdW-DF2, 29 differences between them of over 0.2 eV (0.87 on average) were 58% off, and 86% had the right sign. So rev-vdW-DF2 missed our pass mark (0.2 eV and 25%, with differences under 50% off and 85% right in sign). RPBE met it. Trends between faces are barely tested. No measured case had a halogen, a precursor or a large ligand, or was on Mo or a silicide.", "A random 162 steps were searched again on PET-MAD alone, about three times as hard and from another seed. In rev-vdW-DF2 its top was over 0.1 eV lower (about 14% of a typical barrier) in 24, and that much higher in 11. Only 10 of the lower ones were converged saddles that lead to the products, and those were at most 0.5 eV lower.", "As a test of the program alone, VASP made r²SCAN+rVV10 single points on the same structures for 1099 steps of smaller fragments without spin. Its barriers differed from our DFT code's by a mean 0.004 eV (0.6% of their mean size), and by at most 0.03."], "outcome": "The top is a saddle that was converged on DFT's forces, with a negative curvature along its mode. DFT relaxations from its two sides gave the structures before and after it. Those could stop at 0.05 eV/Å, so either may be a shelf and no true minimum.", "top_above_the_reactants_eV": {"rev-vdW-DF2": 1.12, "r²SCAN+rVV10": 1.15, "optB88-vdW": 1.16, "RPBE": 1.17, "range": "0.05 eV, 4% of their mean size (0.04 eV without RPBE)"}, "top_above_the_free_molecule_eV": {"rev-vdW-DF2": -1.32, "r²SCAN+rVV10": -1.55, "optB88-vdW": -1.14, "RPBE": -0.29, "range": "1.26 eV, 117% of their mean size (0.41 eV without RPBE)", "signs": "agree"}, "reaction_energy_eV": {"rev-vdW-DF2": -0.27, "r²SCAN+rVV10": -0.33, "optB88-vdW": -0.27, "RPBE": -0.32, "range": "0.06 eV, 20% of their mean size (0.06 eV without RPBE)", "signs": "agree"}, "rates": {"about": "By transition-state theory, at kT/h over the highest in free energy of the top and the two sides, with no tunnelling, diffusion or count of equivalent paths. Where two fragments meet, a constant is per site, and is to be multiplied by both coverages. The adsorbate's atoms vibrate harmonically on a rigid slab, with imaginary modes and those under 50 cm⁻¹ raised to that, which understates the entropy of what is loosely bound.", "°C": [200, 300, 400], "forward": {"rev-vdW-DF2_zero_point_change_to_the_top_eV": -0.19, "rev-vdW-DF2_prefactor_over_the_top_at_300_°C_per_s": "1.8e+13", "log10_rate_constant_per_s": {"rev-vdW-DF2": [3.2, 5.0, 6.3], "r²SCAN+rVV10": [2.9, 4.8, 6.1], "optB88-vdW": [2.8, 4.7, 6.0], "RPBE": [2.7, 4.6, 6.0], "range": [0.5, 0.4, 0.3], "range_without_RPBE": [0.4, 0.3, 0.3]}}, "backward": {"rev-vdW-DF2_zero_point_change_to_the_top_eV": -0.1, "rev-vdW-DF2_prefactor_over_the_top_at_300_°C_per_s": "1.0e+13", "log10_rate_constant_per_s": {"rev-vdW-DF2": [-0.8, 1.7, 3.4], "r²SCAN+rVV10": [-1.7, 0.9, 2.7], "optB88-vdW": [-1.2, 1.3, 3.1], "RPBE": [-1.8, 0.9, 2.7], "range": [1.0, 0.8, 0.7], "range_without_RPBE": [0.9, 0.8, 0.7]}}, "from_the_gas": {"about": "Of an ideal gas that is trapped at every collision, and then either leaves or takes this step, on 15 sites a nm².", "collisions_per_site_and_s_at_10_Pa": [15000.0, 14000.0, 13000.0], "log10_chance_per_collision": {"rev-vdW-DF2": [0.0, 0.0, 0.0], "r²SCAN+rVV10": [0.0, 0.0, 0.0], "optB88-vdW": [0.0, 0.0, 0.0], "RPBE": [-0.2, -0.7, -1.1], "range": [0.2, 0.7, 1.1], "range_without_RPBE": [0.0, 0.0, 0.0]}}}, "in_rev-vdW-DF2": {"apart": {"CH2NH*": "C to 2 Ru; H to 1 Ru; N to 2 Ru", "CH2N*": "C to 1 Ru; N to 3 Ru", "H*": "H to 3 Ru"}, "along_the_path": {"before": {"eV_against_the_top_on_the_structures_mesh": -1.13, "parting_N4–H5_Å": 1.03, "bonded": "C to 2 Ru; H to 1 Ru; N to 2 Ru"}, "top": {"eV_against_the_top_on_the_structures_mesh": 0.0, "parting_N4–H5_Å": 1.49, "bonded": "C to 2 Ru; H to 1 Ru (×2); N to 2 Ru"}, "after": {"eV_against_the_top_on_the_structures_mesh": -1.04, "parting_N4–H5_Å": 2.82, "bonded": "C to 2 Ru; N to 2 Ru; H to 3 Ru"}}, "at_the_top": {"bonds_to_the_slab_Å": {"C1–Ru(s)": [2.17, 2.28], "H3–Ru(s)": [1.99], "N4–Ru(s)": [1.97, 2.09], "H5–Ru(s)": [1.7]}, "own_bonds_Å": {"C1–H2": 1.11, "C1–H3": 1.16, "C1–N4": 1.41}, "bader_charge_e": -0.64, "bader_charges_e": {"C1": 0.1, "H2": 0.07, "H3": 0.02, "N4": -0.9, "H5": 0.07}, "work_function_eV": {"clean": 5.2, "with_it": 4.87}, "d_band_centre_of_the_bonded_atoms_when_clean_eV": -1.38, "largest_move_of_a_slab_atom_Å": 0.1, "wavenumbers_cm-1": "1161i 229 290 340 381 413 432 605 966 1026 1088 1338 1692 2354 2865", "structure_Å": "C1 0.00 0.00 1.51; H2 -0.62 -0.37 2.36; H3 1.06 -0.42 1.71; N4 -0.03 1.39 1.32; H5 1.32 1.99 1.49; Ru(s) 1.26 -0.73 -0.24; Ru(s) -1.43 -0.74 0.06; Ru(s) 1.27 2.00 -0.21; Ru(s) -1.41 2.07 0.08"}}, "notes": ["No barrier was sought between the gas and its adsorbed state."], "run_times": ["a search for a fragment's poses with the learned potential PET-MAD (61 atoms): 109 s on 16 vCPUs (AMD EPYC).", "a search for a step's saddles with the learned potential PET-MAD (61 atoms): 2,000 s on 16 vCPUs (Intel Xeon).", "rev-vdW-DF2 search for a saddle and its ends in our DFT code, with the learned potential PET-MAD choosing the steps, 2 runs (61 atoms): 649 to 761 s each on 16 vCPUs (Intel Xeon).", "rev-vdW-DF2 relaxation of a slab in our DFT code (56 atoms): 27 s on 16 vCPUs (AMD EPYC).", "rev-vdW-DF2 single point on a slab in our DFT code, with a search for lower electronic states, 3 runs (56 to 61 atoms): 19 to 292 s each on 16 vCPUs (AMD EPYC).", "r²SCAN+rVV10 single point on a slab in our DFT code, with a search for lower electronic states, 2 runs (56 to 61 atoms): 134 to 383 s each on 16 vCPUs (AMD EPYC, Intel Xeon).", "optB88-vdW single point on a slab in our DFT code, with a search for lower electronic states, 2 runs (56 to 61 atoms): 45 to 65 s each on 16 vCPUs (AMD EPYC).", "RPBE single point on a slab in our DFT code, with a search for lower electronic states, 2 runs (56 to 61 atoms): 65 to 222 s each on 16 vCPUs (Intel Xeon).", "searches for saddles and their ends with a learned potential, and not DFT (61 atoms): 12 s on one shared H100.", "rev-vdW-DF2 force constants of an adsorbate by finite differences in our DFT code (61 atoms): 333 s on 16 vCPUs (Intel Xeon)."]}